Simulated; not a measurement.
{"material": "amorphous In₁₆P₁₂Te₇₂", "nominal_atomic_percent": {"In": 16.0, "P": 12.0, "Te": 72.0}, "how_its_cells_were_made": "A learned potential (a NEP) cooled 6 melts of about 100 atoms (starting temperature 1200 K) at 0.7 K/ps, under 0.3 GPa, and another, PET-MAD, annealed them. VASP, in r²SCAN+rVV10 without spin, then relaxed each glass's atoms and volume at 0 K. The melts were cooled under a load, which was chosen to bring six trial glasses near their measured densities. So fast a quench leaves more disorder than a real glass has, and the composition may really crystallise or unmix.", "cell": "Number 3 of 6. One cell's values scatter about the glass's.", "atoms_in_the_cell": {"In": 16, "P": 12, "Te": 72}, "structure": {"method": "A learned potential's quench, last relaxed in r²SCAN+rVV10 by our DFT code.", "cubic_cell_side_angstrom": 15.089, "positions_angstrom": {"In": [[12.01, 8.98, 8.69], [10.01, 7.73, 0.24], [2.7, 9.63, 9.58], [2.0, 6.11, 8.71], [11.17, 1.08, 10.35], [11.7, 7.16, 12.14], [9.79, 2.18, 6.78], [5.78, 12.3, 9.64], [6.2, 7.37, 10.24], [13.53, 8.92, 0.44], [1.27, 13.29, 0.95], [11.85, 10.72, 3.63], [2.55, 3.12, 13.86], [3.25, 13.22, 6.87], [2.66, 6.77, 12.64], [12.89, 14.61, 5.43]], "P": [[4.43, 0.42, 0.56], [4.11, 1.84, 3.79], [6.17, 13.48, 2.98], [6.35, 0.15, 1.6], [10.66, 11.06, 7.57], [6.29, 1.67, 3.24], [9.21, 10.11, 6.2], [3.93, 13.69, 3.25], [9.41, 11.37, 4.43], [6.56, 14.97, 4.66], [4.34, 15.05, 5.01], [4.37, 3.33, 5.42]], "Te": [[8.11, 13.17, 11.01], [0.01, 3.2, 10.88], [13.99, 1.74, 1.3], [5.29, 8.02, 1.61], [0.88, 7.77, 10.75], [12.77, 0.25, 14.29], [14.32, 8.84, 7.01], [6.22, 3.96, 7.94], [1.92, 3.85, 5.58], [5.09, 8.35, 12.75], [5.08, 5.4, 4.07], [1.55, 13.74, 10.31], [10.56, 4.6, 3.27], [4.29, 7.77, 8.1], [8.05, 4.14, 5.82], [2.73, 3.55, 9.56], [8.87, 10.43, 11.97], [14.92, 6.13, 7.01], [8.11, 9.97, 2.84], [4.04, 14.71, 9.32], [10.08, 13.59, 1.32], [12.46, 6.36, 14.77], [7.8, 9.65, 9.54], [11.09, 10.33, 0.55], [8.51, 6.23, 2.12], [7.19, 10.91, 14.38], [4.94, 14.62, 13.31], [9.99, 14.7, 5.56], [13.04, 2.37, 4.45], [1.11, 1.2, 12.4], [8.83, 1.63, 13.36], [5.74, 9.19, 4.06], [1.54, 0.98, 1.37], [1.18, 11.67, 8.38], [13.19, 0.45, 8.44], [14.3, 12.82, 14.19], [2.52, 9.48, 0.63], [4.79, 2.9, 0.44], [10.42, 6.79, 7.86], [14.31, 8.91, 3.18], [8.65, 1.24, 9.18], [6.35, 1.63, 12.19], [0.4, 9.99, 13.83], [9.71, 0.83, 2.72], [12.32, 3.04, 12.1], [14.21, 6.03, 3.05], [0.9, 5.37, 14.35], [1.71, 6.11, 2.16], [10.4, 8.04, 5.38], [13.42, 13.03, 10.01], [0.43, 12.05, 3.39], [3.66, 11.99, 0.23], [12.75, 11.68, 6.35], [8.29, 4.18, 14.94], [5.64, 5.79, 14.33], [8.9, 7.48, 12.73], [12.9, 13.3, 2.78], [4.2, 4.51, 11.84], [1.35, 1.68, 7.2], [0.93, 14.65, 5.46], [12.45, 3.14, 7.06], [5.71, 11.79, 6.91], [9.44, 13.44, 8.24], [4.11, 10.96, 11.58], [7.84, 13.54, 14.53], [2.88, 6.91, 4.75], [12.11, 5.15, 10.22], [3.2, 11.51, 4.24], [11.51, 13.78, 11.86], [10.69, 2.98, 0.94], [7.67, 5.01, 10.09], [12.49, 9.71, 11.35]]}}, "density": {"method": "The volume that VASP's r²SCAN+rVV10 gave after the learned potential's quench.", "known_error": "It was about 4% under the measured density in 32 chalcogenide glasses and films.", "g_per_cm3": 5.51}, "thermal_conductivity": {"method": "Calculated by the harmonic theory of Allen and Feldman, in r²SCAN+rVV10 without spin, by our plane-wave PAW DFT code. That relaxed the cell's atoms again at its volume, to 0.003 eV/Å, and found its force constants by perturbation theory, at 300 eV and Γ. They were interpolated to 4×4×4 wavevectors. The long-ranged forces of the Born charges are left out in this cell, where the filled and empty levels at that k-point, which may be a defect's, lie within 0.5 eV, and the levels there are smeared by 0.05 eV. A mode's diffusivity sums its couplings to the others by the heat flux, and we gave that sum's delta function a Gaussian's standard deviation of 0.29 meV, which is four spacings of the lower half of the modes. The modes have Bose–Einstein statistics, and the structure is frozen at every temperature. Anharmonicity, the long free paths of sound waves, any electrons' heat and a film's interfaces are left out.", "known_error": "It usually reads low, and it failed its check on changes. For about 35 chalcogenide glasses and films at room temperature, it gave a median of about 0.75 of the measured value, and 0.6 to 1.15 for eight in ten. Most bulk selenides read about 0.7, as did Ge₂Sb₂Te₅, the best-measured film, while one laboratory's films and two Te-rich glasses mostly read high. It followed the changes among bulk Ge–Ga–Se glasses, but among like tellurides it did worse than assuming none. Other temperatures are unchecked, and many such glasses soften or crystallise below 600 K.", "at_300_k_w_per_m_k": 0.133, "along_x_y_and_z_at_300_k_w_per_m_k": [0.125, 0.138, 0.134], "by_temperature_w_per_m_k": {"100 K": 0.126, "150 K": 0.13, "200 K": 0.131, "250 K": 0.132, "300 K": 0.133, "400 K": 0.133, "500 K": 0.133, "600 K": 0.133}}, "run_times": ["r²SCAN+rVV10 relaxation, perturbation theory and Allen–Feldman sums in our DFT code (100 atoms): 2,803 s on 16 vCPUs (AMD EPYC)."]}